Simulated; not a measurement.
{"formula": "Ca3Pd2Al2", "space_group": "Pbcm", "property": "orbital make-up of the electronic states", "method": {"name": "r²SCAN, with Löwdin's projections of the states", "program": "our DFT code", "known_error": "In our tests on 61 crystals, our DFT code and VASP agreed within 0.05 eV on a centre and 1 point on a share nine times in ten, but another choice of orbitals often changes a share by 10 to 60% of itself, and typically moves a centre by 0.1 eV, or by 0.3 for an early metal's d and 0.7 for a metal's p."}, "notes": ["Our DFT code projects the states on free atoms' orbitals, made orthogonal by Löwdin's method, and our own script averages over energy, so counts and shares are approximate.", "A shell's centre is the mean energy of the middle 80% of its filled states, over all its element's atoms, and its marks are the means around their 10% and 90% points. Its count includes its share of the bonds, so a formally empty shell has one too.", "Energies are from the Fermi level, and states are counted down to −12 eV, or −17 for Al 3p. A shell may have gaps between its marks, so its centre is a mean and needn't be a level. Weight in a distant band can pull a mark far out, and the centre too.", "Densities of states are of both spins, and are converged to about 5%, except beside narrow peaks and in dips. Those at the Fermi level are averaged over about 0.1 eV, so beside a steep edge they take in its tail.", "The rest of the states lies in shells that aren't named, such as most elements' outer s, or in no orbital, as between the atoms. Most metals' empty p shells aren't projected on, so their neighbours' counts and shares take in part of that weight.", "The empty d shell of Ca is projected on for the shares, and not for the counts.", "The d shell of Ca is wide enough to take in part of the neighbours' states, so its weight at the Fermi level can be too high."], "values": {"filled_shells": {"Pd 4d": {"electrons_per_atom": 9.5, "centre_eV": -3.3, "lower_mark_eV": -4.2, "upper_mark_eV": -2.6}, "Al 3p": {"electrons_per_atom": 2.8, "centre_eV": -1.77, "lower_mark_eV": -4.0, "upper_mark_eV": -0.2}}, "states_at_the_fermi_level_per_eV_per_atom": 0.46, "mean_states_per_eV_per_atom_in_ranges_from_the_fermi_level": {"−1.5 to 0 eV": 0.49, "−0.3 to 0 eV": 0.62, "0 to 0.3 eV": 0.38, "0 to 1.5 eV": 0.58}, "shares_at_the_fermi_level_percent": {"Al 3p": 53, "Ca 3d": 26, "Pd 4d": 8, "the rest": 13}, "states_at_the_fermi_level_per_eV_per_atom_of_its_element": {"Ca 3d": 0.29, "Pd 4d": 0.13, "Al 3p": 0.85}}, "structure": {"cell": {"a": 5.911, "b": 7.982, "c": 13.849}, "sites": [["Ca", "4d", 0.1365, 0.2379, 0.25], ["Ca", "8e", 0.3581, 0.6063, 0.5978], ["Pd", "8e", 0.1339, 0.5297, 0.0912], ["Al", "4c", 0.1122, 0.25, 0], ["Al", "4d", 0.3424, 0.5883, 0.25]], "relaxed_in": "r²SCAN", "starting_structure": "a calculated one from the Alexandria database"}, "ground_state": {"method": "r²SCAN", "program": "our DFT code", "energy_above_hull_meV_per_atom": 0, "magnetic_order": "none"}, "notes_on_the_results": {"notes": ["Within 1.5 eV of the Fermi level the density of states, per eV and atom and averaged over about 0.1 eV, is highest (0.80) at +1.05 eV. Within 1.5 eV of the Fermi level it is lowest (0.35) at +0.25 eV."]}, "run_times": {"this_property": ["Our DFT code, r²SCAN single point with density of states, 2 runs (28 atoms, 90 k-points, 495-point k-mesh for the density of states): 74 to 82 s each on 16 vCPUs (AMD EPYC).", "Of these, the runs added for the analysis of the shells (methods run: r²SCAN) used 22 vCPU-minutes.", "Of these, the runs added for the analysis of the Fermi level (methods run: r²SCAN) used 20 vCPU-minutes.", "A calculation may also rest on runs that weren't added for it."]}}